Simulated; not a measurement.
{"formula": "C13H9AuCl3N", "space_group": "P-1", "property": "orbital make-up of the electronic states", "method": {"name": "r²SCAN+rVV10, with Löwdin's projections of the states", "program": "our DFT code", "known_error": "In our tests on 61 crystals, our DFT code and VASP agreed within 0.05 eV on a centre and 1 point on a share nine times in ten, but another choice of orbitals often changes a share by 10 to 60% of itself, and typically moves a centre by 0.1 eV, or by 0.3 for an early metal's d and 0.7 for a metal's p."}, "notes": ["Our DFT code projects the states on free atoms' orbitals, made orthogonal by Löwdin's method, and our own script averages over energy, so counts and shares are approximate.", "A shell's centre is the mean energy of the middle 80% of its filled states, over all its element's atoms, and its marks are the means around their 10% and 90% points. Its count includes its share of the bonds, so a formally empty shell has one too.", "Energies are from the valence-band top, and states are counted down to −12 eV. A shell may have gaps between its marks, so its centre is a mean and needn't be a level. Weight in a distant band can pull a mark far out, and the centre too.", "The shares of the highest filled and the lowest empty state are means over any states that are degenerate with them. Those within 0.3 eV can differ, since a flatter band nearby can outweigh that state.", "The rest of the states lies in shells that aren't named, such as most elements' outer s, or in no orbital, as between the atoms. Most metals' empty p shells aren't projected on, so their neighbours' counts and shares take in part of that weight.", "These states are calculated without spin–orbit coupling, which would split Au 5d."], "caution": "Some of these results are doubtful; see the notes after them.", "structure": {"cell": {"a": 7.557, "b": 9.228, "c": 10.576, "alpha": 68.83, "beta": 81.9, "gamma": 69.59}, "sites": [["N", "2i", 0.2161, 0.0624, 0.1819], ["H", "2i", 0.0461, 0.641, 0.8928], ["H", "2i", 0.1051, 0.6251, 0.2946], ["H", "2i", 0.14, 0.1018, 0.748], ["H", "2i", 0.1956, 0.5011, 0.1142], ["H", "2i", 0.298, 0.5346, 0.7024], ["H", "2i", 0.3587, 0.8588, 0.9047], ["H", "2i", 0.3904, 0.8823, 0.418], ["H", "2i", 0.382, 0.3931, 0.5325], ["H", "2i", 0.4347, 0.3882, 0.9332], ["Au", "2i", 0.134, 0.1768, 0.3261], ["C", "2i", 0.0041, 0.6987, 0.9699], ["C", "2i", 0.0367, 0.6912, 0.1975], ["C", "2i", 0.0873, 0.6203, 0.0943], ["C", "2i", 0.0984, 0.1584, 0.826], ["C", "2i", 0.134, 0.1445, 0.0587], ["C", "2i", 0.1858, 0.0715, 0.9542], ["C", "2i", 0.3186, 0.9155, 0.9828], ["C", "2i", 0.345, 0.9098, 0.2115], ["C", "2i", 0.3988, 0.8315, 0.1102], ["C", "2i", 0.3956, 0.4103, 0.7295], ["C", "2i", 0.4276, 0.825, 0.3406], ["C", "2i", 0.4458, 0.3305, 0.6316], ["C", "2i", 0.4708, 0.3303, 0.8559], ["Cl", "2i", 0.0343, 0.3195, 0.4737], ["Cl", "2i", 0.1506, 0.8688, 0.65], ["Cl", "2i", 0.417, 0.2271, 0.2972]], "relaxed_in": "r²SCAN+rVV10", "starting_structure": "a measured one from the Crystallography Open Database"}, "values": {"filled_shells": {"N 2p": {"electrons_per_atom": 3.5, "centre_eV": -5.69, "lower_mark_eV": -10.3, "upper_mark_eV": -1.5}, "H 1s": {"electrons_per_atom": 0.7, "centre_eV": -5.74, "lower_mark_eV": -9.9, "upper_mark_eV": -3.1}, "Au 5d": {"electrons_per_atom": 9.0, "centre_eV": -4.33, "lower_mark_eV": -6.3, "upper_mark_eV": -1.9}, "C 2p": {"electrons_per_atom": 2.8, "centre_eV": -4.87, "lower_mark_eV": -9.7, "upper_mark_eV": -1.1}, "Cl 3p": {"electrons_per_atom": 5.4, "centre_eV": -2.01, "lower_mark_eV": -4.9, "upper_mark_eV": -0.9}}, "shares_within_0.3_eV_of_the_valence_band_top_percent": {"C 2p": 82, "N 2p": 13, "Cl 3p": 3, "Au 5d": 1, "the rest": 1}, "shares_within_0.3_eV_of_the_conduction_band_bottom_percent": {"Cl 3p": 48, "Au 5d": 33, "N 2p": 8, "C 2p": 2, "the rest": 8}, "shares_of_the_highest_filled_state_percent": {"C 2p": 80, "N 2p": 15, "Cl 3p": 3, "Au 5d": 1, "the rest": 1}, "shares_of_the_lowest_empty_state_percent": {"Cl 3p": 47, "Au 5d": 34, "N 2p": 8, "C 2p": 2, "H 1s": 1, "the rest": 8}}, "ground_state": {"method": "r²SCAN+rVV10", "program": "our DFT code", "energy_above_hull_meV_per_atom": 206, "magnetic_order": "none"}, "notes_on_the_results": {"notes": ["What a shell has below the lowest energy that is counted, as in the 2s bands of N, O and F, is left out, so its count can be short. That limit may run through a band here, so the marks and centres of N 2p may depend on it.", "The remaining notes are on the crystal's structure and ground state.", "Its volume ends 6% smaller than in the measured structure from which it began. The calculation leaves out thermal and zero-point expansion.", "In our tests on crystals of molecules, so narrow a gap in r²SCAN+rVV10 was typically 25 to 40% narrower than HSE06's."]}, "run_times": {"this_property": ["Our DFT code, r²SCAN+rVV10 single point with density of states (54 atoms, 36 k-points, 336-point k-mesh for the density of states): 3.4 min on 16 vCPUs (Intel Xeon)."]}}